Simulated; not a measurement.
{"formula": "Pb2TeS", "space_group": "R-3m", "property": "refractive index and optical absorption", "method": {"name": "r²SCAN+rVV10 by independent particles, moved to HSE06's gap, without excitons, local fields, phonons or spin–orbit coupling", "program": "dft", "known_error": "In our test on PbTe, whose gap spin–orbit coupling nearly closes, this method falsely made it a solar cell of 28% efficiency."}, "notes": ["If p, d or f levels of Pb and Te form a band edge, spin–orbit coupling mixes them, which can brighten a weak or forbidden transition, though not one that parity forbids, and can shrink the spread between polarisations.", "The onsets share the error of HSE06's gap. In our tests on 56 compounds of Tl, Pb or Bi, HSE06 without spin–orbit coupling missed the measured gap by 0.5 eV on average, and was usually too wide.", "Coordinates of k are in the reciprocal axes of the conventional cell.", "The remaining notes are on the crystal's structure and ground state.", "The ground state's two gaps alone don't show whether spin–orbit coupling has inverted the bands.", "Without spin–orbit coupling, the gap in r²SCAN+rVV10 of a compound of Pb, Bi or Po can be far wider than the real one, as it is in PbTe and Bi₂Te₃.", "With spin–orbit coupling a gap in r²SCAN+rVV10 is usually too narrow, unless the bands are inverted, so it needn't be nearer the real one than the gap without."], "caution": "Some of these results are doubtful; see the notes after them.", "values": {"refractive_index_at_long_wavelengths": 4.18, "electronic_permittivity": 17.5, "refractive_index_at_589_nm": 6.02, "refractive_index_at_589_nm_by_polarisation": {"across c": 6.16, "along c": 5.73}, "birefringence_at_long_wavelengths": 0.034, "birefringence_at_589_nm": 0.429, "abbe_number": null, "onset_of_direct_absorption_at_1_per_μm_eV": 1.24, "onset_above_band_gap_eV": 0.29, "onset_of_direct_absorption_at_10_per_μm_eV": 1.82, "direct_absorption_at_589_nm_per_μm": 25, "efficiency_of_an_ideal_solar_cell_0.5_μm_thick_by_direct_absorption_percent": 24.6}, "structure": {"cell": {"a": 4.396, "c": 21.479}, "sites": [["Pb", "6c", 0, 0, 0.2414], ["Te", "3a", 0, 0, 0], ["S", "3b", 0, 0, 0.5]], "relaxed_in": "r²SCAN+rVV10", "starting_structure": "a calculated one from the Materials Project"}, "ground_state": {"method": "r²SCAN+rVV10", "program": "dft", "energy_above_hull_meV_per_atom": 23, "magnetic_order": "none"}, "notes_on_the_results": {"notes": ["Spin–orbit coupling takes much of HSE06's gap, so this spectrum, which lacks it, may be far from the real one.", "Every transition is moved up by 0.17 eV, which makes the least direct gap 0.99 eV, as in HSE06. The band gap in HSE06 is 0.96 eV, and without phonons nothing is absorbed between the two.", "The transition across r²SCAN+rVV10's least direct gap, at the zone-boundary point k = (0, 0.5, 1), is weak: its Kane energy 2|p|²/m is 0.92 eV, as a mean over polarisations (0.97 across c and 0.82 along c). The first transition at that point whose mean Kane energy is 1 eV or more lies 1.05 eV higher.", "Some polarisation reaches 1 per μm at 1.18 eV, and at 1.29 eV all of them do, a spread of 0.11 eV. By axis, it is first reached at 1.29 eV across c and 1.18 eV along c.", "Up to 8 eV, the mean ε₂, smoothed by 0.1 eV, has a peak of 47 at 2.7 eV.", "Light of 589 nm lies above the direct gap, so the index there is the real part of a complex one, which we haven't tested and which can change fast with the wavelength. The mean index rises by 0.6171 from 656 to 486 nm, for an Abbe number of 8.1, which doesn't count, since the crystal absorbs at or near those wavelengths.", "Sunlight (AM1.5G) offers 50.7 mA/cm² above the band gap of 0.96 eV, of which a film 500 nm thick on a mirror, with no reflection at its front, absorbs 40.4. With only the radiative loss of a perfect absorber with that gap, a film's efficiency would be 24.6%.", "Spin–orbit coupling, which is left out, narrows the least direct gap by 0.71 eV, and may move the onsets by as much. A solar cell's efficiency could be far from this one.", "Spin–orbit coupling may invert these bands, which would make this spectrum's edge false."]}, "run_times": {"this_property": ["HSE06 single point with band energies (4 atoms, 108 k-points, bands at 1 k-point): 9 s on 16 vCPUs (AMD EPYC).", "r²SCAN+rVV10 single point with independent-particle optics (4 atoms, 256 k-points, 47 bands, k·p interpolation between the k-points): 32 s on 4 vCPUs (Intel Xeon).", "r²SCAN+rVV10 single point with independent-particle optics (4 atoms, 256 k-points, 1 k-point for the optics, 8 empty bands): 19 s on 4 vCPUs (Intel Xeon).", "Together these used 5.8 vCPU-minutes."]}}